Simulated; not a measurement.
{"formula": "RbMgSn", "space_group": "C2/m", "property": "electric field gradients and quadrupole couplings", "method": {"name": "r²SCAN", "program": "dft", "known_error": "In our tests on 74 crystals, 83 quadrupole couplings of various elements lay typically 10% from the measured ones, and within 25% four times in five, though small ones can be far off."}, "notes": ["The gradients are for atoms at rest. Vzz is the tensor's principal value of largest size. A coupling is the size of eQVzz/h, for the isotope's tabulated quadrupole moment Q (Stone, IAEA, INDC(NDS)-0833, 2021).", "Spin–orbit coupling is left out, which can move the gradients at and beside Sn. In our tests it moved some heavy elements' by next to nothing, and Bi's in Bi₂Se₃ by over half."], "caution": "Some of these results are doubtful; see the notes after them.", "values": {"sites": {"Rb": {"Vzz_1e21_V_per_m2": -1.37, "asymmetry": 0.84, "isotope": "87Rb", "quadrupole_coupling_size_MHz": 4.43, "highest_NQR_line_MHz": 2.46}, "Mg": {"Vzz_1e21_V_per_m2": 1.79, "asymmetry": 0.45, "Vzz_axis": "at 59° to its shortest bond (to Sn)", "isotope": "25Mg", "quadrupole_coupling_size_MHz": 8.6, "highest_NQR_line_MHz": 2.49}, "Sn": {"Vzz_1e21_V_per_m2": 25.2, "asymmetry": 0.06}}}, "structure": {"cell": {"a": 6.656, "b": 7.933, "c": 8.217, "beta": 95.94}, "sites": [["Rb", "4i", 0.2378, 0, 0.3631], ["Mg", "4g", 0, 0.2008, 0], ["Sn", "4i", 0.3156, 0, 0.8485]], "relaxed_in": "r²SCAN", "starting_structure": "a calculated one from the Alexandria database"}, "ground_state": {"method": "r²SCAN", "program": "dft", "energy_above_hull_meV_per_atom": 29, "magnetic_order": "none"}, "notes_on_the_results": {"notes": ["Where the asymmetry is near 1, Vzz's sign and axis say little.", "The remaining notes are on the crystal's structure and ground state.", "In r²SCAN, a gap as narrow as this crystal's is often half the real one, or less."]}, "run_times": {"this_property": ["r²SCAN single point with electric field gradients (6 atoms, 196 k-points): 10 s on 4 vCPUs (Intel Xeon)."]}}